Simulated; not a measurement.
{"formula": "Sb2Se3", "space_group": "Pnma", "property": "a dopant's or impurity's charge states, levels and formation energy", "of": {"defect": "interstitial Ru"}, "series": ["Guests between the atoms in Sb2Se3 (Pnma)", "Ru between the atoms in different crystals"], "results": {"r²SCAN+rVV10": {"method": {"name": "r²SCAN+rVV10 supercell at one k-point, searched from several starting structures in PBEsol, corrected for its size, and set against HSE06's band edges, with the energies of the states that are stable or nearly so from a larger supercell of 120 atoms at four k-points", "program": "VASP 6.6.1 for the supercells and the alignment of the band edges, and our DFT code for the host's permittivities, gap in HSE06 and competing phases, with our own scripts for the search, the relaxations and the size correction", "known_error": "As it's run here, against 10 measured levels of interstitials (all in Si or Ge), this method was 0.08 eV off on average, or 7% of the gap (18% at worst), where guessing mid-gap is 27% off. Any that it didn't find in the gap (2) count as at its edge. That passed our mark. As it's run here, against 33 measured levels of 4d and 5d metals on a site (21 in Si or Ge), this method was 0.18 eV off on average, or 14% of the gap (35% at worst), and mostly too high, where guessing mid-gap is 26% off. Any that it didn't find in the gap (5) count as at its edge. That passed our mark. The tests of the method as it's run here weren't blind: the calculation, and our rules for which values count, were refined after results on those cases had been seen, though nothing was fitted to them. Formation energies were checked only for 8 interstitial 3d metals in Si, and were 0.43 eV (16%) from measured ones on average, and mostly too low.", "formation_energies": "They are VASP's, all lowered by 0.02 eV, which is our DFT code's difference from it on single points at a charge of +2, each with its own elements. That is because VASP's PAW files here are lighter."}, "values": {"host_band_gap_in_HSE06_eV": 1.41, "stable_charges": [3, 2, -2], "further_charges_may_be_stable": true, "transition_levels": [{"charges": "+3/+2", "above_valence_band_eV": 0.36, "below_conduction_band_eV": 1.05}, {"charges": "+2/-2", "above_valence_band_eV": 0.98, "below_conduction_band_eV": 0.43}], "formation_energy_with_fermi_level_at_valence_band_top_eV": {"+3": -1.02, "+2": -0.65, "0": 1.59, "-1": 2.51, "-2": 3.27}, "formation_energy_with_fermi_level_in_mid_gap_eV": 0.76, "growth_for_these_energies": {"chemical_potentials_from_elements_at_0_K_eV": {"Ru": 0.0}}, "unpaired_electrons": {"+3": 1, "+2": 0, "-2": 0}, "capture_of_a_carrier": {"check_of_the_relaxation_energy": {"method": "r²SCAN+rVV10 in VASP, on its own structures, corrected for each cell's size", "in_the_first_supercell_at_one_k_point_eV": 0.28, "in_120_atoms_with_four_k_points_eV": 0.26}, "charge_before": -2, "captures": "hole", "zero_phonon_line_eV": 0.76, "relaxation_energy_eV": 0.28, "mean_phonon_energy_meV": 13, "huang_rhys_factor": null, "classical_barrier_to_nonradiative_capture_eV": 0.2, "emission_peak_if_radiative_eV": 0.47, "emission_width_at_300_K_eV": 0.29}}, "bader_charges": {"method": "Bader's partition of r²SCAN+rVV10's density in our DFT code, on VASP's structures and spins, in units of e. They are usually much smaller than formal charges.", "by_the_cell's_charge": {"+3": {"guest": 0.42, "nearest_neighbours": [{"element": "Sb", "count": 1, "mean_charge": 1.02, "in_the_perfect_crystal": 1.0}, {"element": "Se", "count": 5, "mean_charge": -0.57, "in_the_perfect_crystal": -0.68}]}, "+2": {"guest": 0.31, "nearest_neighbours": [{"element": "Sb", "count": 1, "mean_charge": 1.0, "in_the_perfect_crystal": 1.0}, {"element": "Se", "count": 5, "mean_charge": -0.6, "in_the_perfect_crystal": -0.68}]}, "−2": {"guest": -0.06, "nearest_neighbours": [{"element": "Sb", "count": 3, "mean_charge": 0.76, "in_the_perfect_crystal": 1.0}, {"element": "Se", "count": 4, "mean_charge": -0.66, "in_the_perfect_crystal": -0.68}]}}}, "second_code": {"method": "Our DFT code repeated the stable states in r²SCAN+rVV10 as single points on VASP's structures and spins, with its own PAW files and its own energies of the elements. It then searched each for a lower electronic state, with the spin free and the atoms held. The structures, the band edges, any change in a larger supercell and any hydrogen-like estimate are taken from the first calculation, so those aren't checked.", "levels_above_valence_band": {"(+3/+2)": {"VASP_eV": 0.36, "dft_eV": 0.38, "difference_as_percent_of_the_gap": 0.8}, "(+2/−2)": {"VASP_eV": 0.98, "dft_eV": 0.99, "difference_as_percent_of_the_gap": 0.9}}, "formation_energy_from_the_elements_in_mid_gap": {"VASP_eV": 0.78, "dft_eV": 0.76, "difference_as_percent": -2.8}, "search_by_charge": {"+3": "It found no state more than 0.05 eV lower.", "+2": "It found no state more than 0.05 eV lower.", "−2": "It found no state more than 0.05 eV lower."}}, "g0w0": {"method": "Our DFT code ran G₀W₀ from r²SCAN, without spin–orbit coupling, on the host's own cell, with a k-mesh of 4×2×2, and on the defect's closed shells, with the supercell's 60 sites and one k-point. A closed shell's quasiparticle gives the level with the atoms held, and our own code corrects that for the cell's size, taking its charge as a point. VASP's energy of the relaxation that follows is added where an electron leaves, and subtracted where one arrives. A level that takes several electrons at once is the mean of its steps. These levels weren't converged in the cell's size or checked against measurements, and a d or f level can depend strongly on the functional from which G₀W₀ starts.", "host's_gap_eV": 1.41, "levels": {"(+3/+2)": {"r²SCAN+rVV10's_level_as_percent_of_HSE06's_gap": 26, "G₀W₀'s_level_above_its_valence_band_eV": 0.32, "as_percent_of_its_gap": 22, "steps": [{"from_charge": 2, "to_charge": 3, "G₀W₀'s_level_with_the_atoms_held_eV": 0.23, "r²SCAN+rVV10's_relaxation_energy_eV": 0.21, "change_in_a_larger_supercell_eV": -0.13}]}}}}, "HSE06": {"method": {"name": "HSE06 supercell at one k-point, with the atoms relaxed from where r²SCAN+rVV10 left them after a search in PBEsol, and corrected for its size, with r²SCAN+rVV10's changes of energy in a larger supercell of 120 atoms at four k-points", "program": "Our DFT code, after the semilocal runs in VASP 6.6.1, with our own scripts for the search, the relaxations and the size correction", "known_error": "As it's run here, against 9 measured levels of interstitials (all in Si or Ge), this method was 0.13 eV off on average, or 12% of the gap (28% at worst), where guessing mid-gap is 26% off. Any that it didn't find in the gap (2) count as at its edge. That missed our pass mark, since it lacked over a fifth of the levels. It gave no value for 1 more. As it's run here, against 33 measured levels of 4d and 5d metals on a site (21 in Si or Ge), this method was 0.12 eV off on average, or 10% of the gap (32% at worst), and mostly too high, where guessing mid-gap is 26% off. Any that it didn't find in the gap (6) count as at its edge. That passed our mark. The tests of the method as it's run here weren't blind: the calculation, and our rules for which values count, were refined after results on those cases had been seen, though nothing was fitted to them."}, "values": {"host_band_gap_eV": 1.44, "stable_charges": [3, 2, -2], "further_charges_may_be_stable": true, "transition_levels": [{"charges": "+3/+2", "below_conduction_band_eV": 1.1}, {"charges": "+2/-2", "above_valence_band_eV": 1.05, "below_conduction_band_eV": 0.39}]}}, "DD-RSH-CAM": {"method": {"name": "DD-RSH-CAM supercell at one k-point, with the atoms relaxed from where r²SCAN+rVV10 left them after a search in PBEsol, and corrected for its size, with r²SCAN+rVV10's changes of energy in a larger supercell of 120 atoms at four k-points", "program": "Our DFT code, after the semilocal runs in VASP 6.6.1, with our own scripts for the search, the relaxations and the size correction", "known_error": "As it's run here, against 9 measured levels of interstitials (all in Si or Ge), this method was 0.23 eV off on average, or 20% of the gap (54% at worst), and mostly too high, where guessing mid-gap is 26% off. Any that it didn't find in the gap (2) count as at its edge. That missed our pass mark, since it lacked over a fifth of the levels. It gave no value for 1 more. As it's run here, against 31 measured levels of 4d and 5d metals on a site (21 in Si or Ge), this method was 0.17 eV off on average, or 13% of the gap (32% at worst), and mostly too high, where guessing mid-gap is 25% off. Any that it didn't find in the gap (6) count as at its edge. That passed our mark. It gave no value for 2 more. The tests of the method as it's run here weren't blind: the calculation, and our rules for which values count, were refined after results on those cases had been seen, though nothing was fitted to them."}, "values": {"host_band_gap_eV": 1.37, "stable_charges": [3, 2, -2], "further_charges_may_be_stable": true, "transition_levels": [{"charges": "+3/+2", "above_valence_band_eV": 0.28, "below_conduction_band_eV": 1.09}, {"charges": "+2/-2", "above_valence_band_eV": 1.04, "below_conduction_band_eV": 0.33}]}}}, "formation_energy_from_the_elements_in_mid_gap": {"about": "The guest comes from its element at 0 K, and any atom that it replaces returns to its own, so no compound limits their chemical potentials. The Fermi level is in the middle of HSE06's gap, and each method has its own lowest charge there. The elements have r²SCAN's structures and magnetic orders in each method, but for weak moments and moves worth under 0.05 eV, and any change that r²SCAN found in a larger supercell is added in each. Unless it's noted otherwise, the r²SCAN and rev-vdW-DF2 values are VASP's, shifted by our DFT code's difference from it on single points in r²SCAN. The HSE06 value comes from the same code and supercells as its levels, with no dispersion forces. The rev-vdW-DF2 value comes from single points in VASP on r²SCAN's structures and spins, at each charge within 0.5 eV of the lowest in r²SCAN. HSE06's and rev-vdW-DF2's formation energies haven't been checked against measurements. HSE06's value rests on elemental Ru, and a hybrid is poorly suited to a metal with partly filled d bands.", "r²SCAN+rVV10": {"program": "VASP, shifted towards our DFT code", "charge": 2, "energy_eV": 0.76}, "HSE06": {"program": "our DFT code", "charge": 2, "energy_eV": 0.28, "by_charge_with_fermi_level_at_valence_band_top_eV": {"+3": -1.5, "+2": -1.16, "−2": 3.03}}, "rev-vdW-DF2": {"program": "VASP, shifted towards our DFT code", "charge": 2, "energy_eV": 0.88}, "agreement": {"on_the_sign": "they agree", "spread_eV": 0.6, "spread_as_percent_of_the_mean_size": 94}}, "explaining_quantities": {"about": "These are for the first supercell, and the charges that came out stable, except those whose energy is only an estimate. Each functional relaxes from the last one's structure, and stops once it's predicted to gain under 8 meV more (16 in r²SCAN, after its first step), so distances may be a few hundredths of an Å off its own minimum, or still the last one's. One k-point can split bonds that should be equal, by as much as 6% for a soft centre in a narrow gap, and so a splitting of that size doesn't show a real distortion. A guest's move off its site may be false too. Orbitals are Kohn–Sham ones at the supercell's one k-point, which misses the band edges, and count from that functional's own valence-band top with no correction for the cell's charge, so they aren't transition levels. The nearest atoms needn't all be bonded.", "host_band_edges_on_r²SCAN+rVV10's_structure_with_the_mean_potentials_aligned": {"r²SCAN+rVV10": {"valence_band_top_eV": 0.0, "conduction_band_bottom_eV": 1.09}, "HSE06": {"valence_band_top_eV": -0.21, "conduction_band_bottom_eV": 1.21}}, "host_static_permittivity_in_r²SCAN_principal_values": [12.8, 101.4, 108.6], "r²SCAN+rVV10": {"moments_and_shares": "within VASP's atomic spheres", "by_charge": {"+3": {"nearest_atoms_Å": {"Sb": [2.49], "Se": [2.52, 2.53, 2.57, 2.59, 2.6]}, "largest_move_of_a_host_atom_Å": 0.77, "the_cell's_moment_μB": 1, "moment_on_the_guest_μB": 0.63, "highest_filled_orbital": {"eV": 0.0, "percent_on_the_guest": 20}, "lowest_empty_orbital": {"percent_on_the_guest": 60}}, "+2": {"nearest_atoms_Å": {"Sb": [2.47], "Se": [2.53, 2.54, 2.56, 2.6, 2.61]}, "largest_move_of_a_host_atom_Å": 0.72, "the_cell's_moment_μB": 0, "highest_filled_orbital": {"eV": 0.16, "percent_on_the_guest": 52}, "lowest_empty_orbital": {"eV": 1.27, "percent_on_the_guest": 18}}, "-2": {"nearest_atoms_Å": {"Se": [2.53, 2.63, 2.69, 2.78], "Sb": [2.62, 2.62, 2.73, 3.11]}, "largest_move_of_a_host_atom_Å": 1.12, "the_cell's_moment_μB": 0, "highest_filled_orbital": {"percent_on_the_guest": 38}, "lowest_empty_orbital": {"eV": 1.33, "percent_on_the_guest": 8}}}}, "HSE06": {"moments_and_shares": "Hirshfeld's and Voronoi's, in our DFT code", "by_charge": {"+3": {"nearest_atoms_Å": {"Sb": [2.5], "Se": [2.53, 2.55, 2.57, 2.58, 2.58]}, "largest_move_of_a_host_atom_Å": 0.77, "the_cell's_moment_μB": 1, "moment_on_the_guest_μB": 0.76, "highest_filled_orbital": {"eV": -0.02, "percent_on_the_guest": 5}, "lowest_empty_orbital": {"eV": 0.98, "percent_on_the_guest": 53}}, "+2": {"nearest_atoms_Å": {"Sb": [2.48], "Se": [2.54, 2.55, 2.57, 2.61, 2.61]}, "largest_move_of_a_host_atom_Å": 0.71, "the_cell's_moment_μB": 0, "highest_filled_orbital": {"eV": 0.03, "percent_on_the_guest": 16}, "lowest_empty_orbital": {"eV": 1.71, "percent_on_the_guest": 6}}, "-2": {"nearest_atoms_Å": {"Se": [2.52, 2.6, 2.66, 2.74], "Sb": [2.6, 2.6, 2.69, 3.12]}, "largest_move_of_a_host_atom_Å": 1.14, "the_cell's_moment_μB": 0, "highest_filled_orbital": {"eV": 0.29, "percent_on_the_guest": 16}, "lowest_empty_orbital": {"eV": 1.76, "percent_on_the_guest": 2}}}}, "DD-RSH-CAM": {"moments_and_shares": "Hirshfeld's and Voronoi's, in our DFT code", "by_charge": {"+3": {"nearest_atoms_Å": {"Sb": [2.52], "Se": [2.52, 2.54, 2.57, 2.58, 2.59]}, "largest_move_of_a_host_atom_Å": 0.77, "the_cell's_moment_μB": 1, "moment_on_the_guest_μB": 0.85, "highest_filled_orbital": {"eV": -0.05, "percent_on_the_guest": 4}, "lowest_empty_orbital": {"eV": 1.1, "percent_on_the_guest": 51}}, "+2": {"nearest_atoms_Å": {"Sb": [2.49], "Se": [2.54, 2.55, 2.56, 2.61, 2.62]}, "largest_move_of_a_host_atom_Å": 0.72, "the_cell's_moment_μB": 0, "highest_filled_orbital": {"eV": -0.01, "percent_on_the_guest": 8}, "lowest_empty_orbital": {"eV": 1.64, "percent_on_the_guest": 4}}, "-2": {"nearest_atoms_Å": {"Se": [2.52, 2.6, 2.66, 2.75], "Sb": [2.61, 2.61, 2.7, 3.14]}, "largest_move_of_a_host_atom_Å": 1.15, "the_cell's_moment_μB": 0, "highest_filled_orbital": {"eV": 0.22, "percent_on_the_guest": 13}, "lowest_empty_orbital": {"eV": 1.68, "percent_on_the_guest": 2}}}}}, "structure": {"host": {"relaxed_in": "r²SCAN+rVV10", "relaxed_by": "our DFT code", "cell": {"a": 12.011, "b": 3.989, "c": 11.609}, "sites": [["Sb", "4c", 0.0304, 0.25, 0.171], ["Sb", "4c", 0.3552, 0.25, 0.9615], ["Se", "4c", 0.0531, 0.25, 0.6286], ["Se", "4c", 0.2104, 0.25, 0.3061], ["Se", "4c", 0.3721, 0.25, 0.5542]], "starting_structure": "a measured one from the Crystallography Open Database"}, "defect_in_r²SCAN+rVV10": {"supercell_vectors_Å": [[0.0, 0.0, -11.609], [0.0, -11.966, 0.0], [-12.011, 0.0, 0.0]], "the_16_nearest_atoms_from_the_guest_by_charge_Å": {"+3": [["Sb", 0.66, -0.01, -2.4], ["Se", 1.63, -1.86, 0.46], ["Se", 1.63, 1.89, 0.44], ["Se", -1.07, 0.02, 2.33], ["Se", -1.84, -1.74, -0.53], ["Se", -1.84, 1.75, -0.53], ["Sb", -3.34, 0.01, 0.9], ["Sb", 2.85, 0.03, 2.67], ["Se", -0.12, 2.05, -3.73], ["Se", -0.13, -2.07, -3.73], ["Se", 3.15, -0.01, -2.92], ["Sb", 0.72, 4.01, -1.67], ["Sb", 0.71, -4.05, -1.68], ["Sb", 4.06, -1.93, -0.73], ["Sb", 4.09, 1.94, -0.72], ["Se", -0.87, -3.94, 2.4]], "+2": [["Sb", 0.65, -0.01, -2.38], ["Se", 1.61, -1.91, 0.41], ["Se", 1.62, 1.92, 0.41], ["Se", -1.1, 0.02, 2.31], ["Se", -1.86, -1.73, -0.55], ["Se", -1.87, 1.73, -0.56], ["Sb", -3.37, 0.01, 0.85], ["Sb", 2.82, 0.03, 2.61], ["Se", -0.13, 2.04, -3.75], ["Se", -0.13, -2.06, -3.74], ["Se", 3.14, -0.01, -2.94], ["Sb", 0.71, 4.0, -1.68], ["Sb", 0.69, -4.05, -1.68], ["Sb", 4.04, -1.92, -0.73], ["Sb", 4.06, 1.94, -0.72], ["Se", -0.88, -3.94, 2.38]], "-2": [["Se", 0.97, 1.13, -2.04], ["Sb", -2.11, 1.38, 0.7], ["Sb", 2.3, -0.66, 1.06], ["Se", -1.01, -0.73, 2.31], ["Se", 0.65, -2.46, -0.89], ["Sb", 1.08, 2.39, 0.75], ["Se", -2.3, -0.49, -1.47], ["Sb", -1.73, -2.59, 0.17], ["Sb", -0.4, -0.77, -3.5], ["Se", 2.45, 1.3, 2.91], ["Se", -0.94, 3.3, 2.25], ["Se", -2.62, 3.13, -1.57], ["Sb", -0.53, 3.12, -3.21], ["Se", 4.32, 1.32, -0.24], ["Sb", 0.15, 1.26, 4.37], ["Se", 2.37, -2.73, 2.81]]}}}, "notes": {"on all the methods": ["Charges from +4 to −2 were calculated, in a supercell of 60 atoms whose images lie 11.6 Å apart. There, at one mean-value k-point, away from Γ, VASP relaxed 240 defect structures with PBEsol, and then, with r²SCAN+rVV10, the best at each charge that the defect held. A relaxation stops, often at its first step in the second functional, once it is predicted to gain under 4 meV more in the first or 8 meV in the second (16 after its first step), and that gain is counted. One that runs out of steps may have up to 50 meV left. The size correction (after Kumagai and Oba) uses a static permittivity of 13 to 109 by axis. Of the structures in PBEsol, 156 began from random places, at charges of +4, +3, +2, +1, 0, −1 and −2, and nine of these came to no usable end. An earlier best structure at each such charge was also relaxed further in PBEsol, towards a tolerance of 0.2 meV. Where PBEsol left other forms near the best there, the lowest few were relaxed in r²SCAN+rVV10 too. Last, eight in PBEsol began from the best structure of a nearby charge. That stage, with its finds carried to nearby charges, lowered the first supercell's own state by 0.10 eV at 0 and 0.13 eV at −2. Since the first supercell's size can decide between close structures, one more of them, at a charge of −2, was relaxed in r²SCAN+rVV10 in a larger one too. No clearly lower state came of that.", "Only its likeliest places and some random ones were calculated, so a lower one may have been missed.", "A guest that takes a host atom's site, and leaves that atom between the others, can count as this defect too, but the search often misses such forms. The values aren't compared with those of the two as separate defects, which may cost less.", "Only the nearest neighbours are listed, so longer bonds may be left out.", "Every value leaves out spin–orbit coupling, which in r²SCAN+rVV10 narrows the host's gap by 0.09 eV (8%).", "The host was relaxed with its symmetry kept. On a coarser k-mesh that both codes took, VASP's gap with the supercell's PAW files differs from our DFT code's in HSE06 by −0.030 eV (−2.1%), and in DD-RSH-CAM by −0.054 eV (−4.0%). The conduction-band bottom is set by our DFT code's gap, so depths below it from VASP's cells would change by as much against VASP's own.", "DD-RSH-CAM's share of exact exchange comes from the electronic permittivity in r²SCAN, and wasn't made self-consistent. Fitted to the screening in the random-phase approximation on r²SCAN's bands, its inverse range is 1.19 Å⁻¹.", "The search can still miss a lower structure. In 91 settled defects of a random sample, twelve further random starting structures at each charge that they held lowered the least energy at some Fermi level by over 0.1 eV in 11, in r²SCAN's first supercell. The median of those falls was 0.4 eV (17% of the gap), and the largest 1.9 eV. Counting unstable charges too, 27 of 424 states fell by over 0.1 eV. This record's search had one more round than was tested there, and how often that still misses a structure wasn't measured.", "At a charge of 0 and −2, the search's last stage replaced its earlier state, for a gain of under 0.5 eV. That earlier state could still be the lower in a larger supercell or a hybrid.", "To scale any error here, 0.1 eV is 7.1% of this crystal's gap in HSE06. The tests and other runs of ours that the methods' notes cite mostly used earlier builds of the programs."], "on r²SCAN+rVV10": ["Aligned by the mean electrostatic potential, HSE06's valence-band top lies 0.21 eV below r²SCAN+rVV10's, and its conduction-band bottom 0.12 eV above r²SCAN+rVV10's, whose gap is 1.09 eV with the supercell's settings. Unless it is said below, a deep level stays put while those edges move, so its depth changes by that edge's shift.", "With r²SCAN+rVV10, VASP also relaxed the states that are stable or nearly so in a larger supercell, of 120 atoms whose images lie 16.7 Å apart, and corrected them likewise. That changed their energies by +0.24 eV at +3, +0.12 eV at +2, −0.04 eV at +1, −0.02 eV at 0, +0.05 eV at −1 and +0.08 eV at −2. In that cell they and the perfect crystal were last relaxed with four k-points in place of one, which by itself changed their energies by up to 0.01 eV, except that a state with a trapped or a widely spread carrier kept one, and takes that change from a state without it. The results include those changes, while the structures and the relaxation that follows a capture are the first cell's. Any other charge takes the change of the nearest one that was repeated. Counting from the valence-band top, the first cell alone gave (+3/+2) at 0.49 eV; (+2/−2) at 0.99 eV. A still larger cell might move (+3/+2) and the formation energy by up to as much again, either way.", "The level (+2/−2) takes more than one electron at once (negative U), and there the charge +1 lies 0.42 eV higher by a hydrogen-like estimate, 0 lies 0.28 eV higher and −1 lies 0.22 eV higher.", "At a charge of +2, it has 1 Sb at 2.47 Å and 5 Se at 2.53 to 2.61 Å, and one Sb atom has moved 0.7 Å away from it. At a charge of +3, with one unpaired electron and 70% of the atoms' spin on one Ru, it has 1 Sb at 2.49 Å and 5 Se at 2.52 to 2.60 Å, and one Sb atom has moved 0.8 Å away from it. At a charge of −2, it has 4 Se at 2.53 to 2.78 Å and 3 Sb at 2.62 to 2.73 Å, and one Se atom has moved 1.1 Å away from it.", "At a charge of 0 it or the atoms near it can rearrange, but the best such structure that was found misses being stable by 0.28 eV where it comes nearest: it has 1 Sb at 2.43 Å and 4 Se at 2.46 to 2.60 Å, and one Sb atom has moved 1.1 Å away from it.", "At a charge of −2 the defect can capture a hole from the valence-band top, which frees 0.76 eV. The atoms then move, by 18.3 amu^½ Å in mass-weighted distance, and give 0.28 eV to phonons, so the emission peaks at 0.47 eV. Of that relaxation, 0.06 eV is the correction for the cell's size, mostly for the ions' polarisation beyond it. The motion and its forces are only those within the cell. By the forces that set off that motion, the phonons' mean energy is 13 meV. That makes the band 0.14 eV wide at half its height in the cold, and 0.29 eV at 300 K. The two states' parabolas cross 0.20 eV up, which is the classical barrier to capture without light. Any error in HSE06's gap passes into these energies. This capture is at the level (−1/−2), 0.76 eV above the valence-band top and 0.65 eV below the conduction-band bottom. That isn't among the levels above, since the state at a charge of −1 misses being stable by 0.22 eV where it comes nearest. In that state, with one unpaired electron and 60% of the atoms' spin on one Ru, it has 4 Se at 2.45 to 2.71 Å and 3 Sb at 2.56 to 2.72 Å. Stiff modes rule the phonons' mean energy, and far softer ones the atoms' motion, so that Huang–Rhys factor can't be trusted. This isn't the light of a transition within Ru's own d or f shells, which wasn't calculated. In our tests of an earlier version of this method in GaN, emission peaks were 0.15 to 0.9 eV too low, or 4 to 26% of its gap.", "Where Ru has a partly filled d or f shell, its levels are less sure, since r²SCAN misplaces such a shell.", "These further numbers aren't settled. A state at a charge of +4 isn't counted, since a carrier is too loosely held for this method to be trusted on its energy. If it is counted, then by r²SCAN+rVV10's own states, at +4, +3, +2, +1, 0, −1 and −2, (+4/+3) lies 0.13 eV above the valence-band top. A carrier in a wide orbital is counted from its band edge there, and moves with it from r²SCAN to HSE06. The energy of so spread a hole depends on the cell. At its one k-point, the perfect crystal's highest filled level lies 0.11 eV below the valence-band top.", "The formation energies count from the elements at 0 K, and not from a real growth, since a compound that limits that is held out so that predictions can be checked on it. So they don't tell how readily the defect forms, and may be below zero."], "on HSE06": ["Our DFT code then relaxed the perfect cell and eight of the defect's structures in HSE06, on the same lattice but without dispersion forces. The perfect cell's atoms moved by up to 0.03 Å, which gained 0.14 eV, and the defect's structures were given the same moves beforehand. The valence-band top and the gap of 1.44 eV are HSE06's by our DFT code for the crystal's own cell, whose atoms were relaxed likewise, but on a k-mesh and with its symmetry kept. That widened the gap by 0.03 eV.", "At each structure's end our DFT code searched for a lower electronic state, with the net spin free. The atoms were held in that search, so it can miss a state that is lower only once they have moved. For the states that count it found none more than 0.03 eV lower.", "With r²SCAN+rVV10, VASP also relaxed the states that are stable or nearly so in a larger supercell, of 120 atoms whose images lie 16.7 Å apart, and corrected them likewise. That changed their energies by +0.24 eV at +3, +0.12 eV at +2, −0.04 eV at +1, −0.02 eV at 0, +0.05 eV at −1 and +0.08 eV at −2. In that cell they and the perfect crystal were last relaxed with four k-points in place of one, which by itself changed their energies by up to 0.01 eV, except that a state with a trapped or a widely spread carrier kept one, and takes that change from a state without it. HSE06 wasn't run in that cell, and its energies at those charges are given the same changes. A still larger cell might move a level by up to as much again, either way. Any other charge takes the change of the nearest one that was repeated.", "As the Fermi level rises through the gap, the defect's charge goes from +3 to +2, then −2. (+3/+2) lies 0.34 eV above the valence-band top and 1.10 eV below the conduction-band bottom. (+2/−2) lies 1.05 eV above the valence-band top and 0.39 eV below the conduction-band bottom. It takes more than one electron at once (negative U), and there the charge +1 lies 0.39 eV higher by a hydrogen-like estimate, 0 lies 0.40 eV higher and −1 lies 0.31 eV higher.", "Counting from the valence-band top, the study from r²SCAN+rVV10's energies, in HSE06's gap of 1.41 eV on r²SCAN's structure, has (+3/+2) at 0.36 eV; (+2/−2) at 0.98 eV.", "At a charge of +2, it has 1 Sb at 2.48 Å and 5 Se at 2.54 to 2.61 Å, and one Sb atom has moved 0.7 Å away from it. At a charge of +3, with one unpaired electron and 73% of the atoms' spin on one Ru, it has 1 Sb at 2.50 Å and 5 Se at 2.53 to 2.58 Å, and one Sb atom has moved 0.8 Å away from it. At a charge of −2, it has 4 Se at 2.52 to 2.74 Å and 3 Sb at 2.60 to 2.69 Å, and one Se atom has moved 1.1 Å away from it.", "At a charge of 0 it can rearrange, but the best such structure that was found misses being stable by 0.40 eV where it comes nearest: it has 1 Sb at 2.42 Å and 4 Se at 2.45 to 2.58 Å, and one Sb atom has moved 1.1 Å away from it.", "In HSE06 some of the charge is in a band at a charge of +1, so that state is left out.", "The defect's own relaxation in HSE06 gained 0.06 eV at +3, 0.02 eV at +2, 0.08 eV at 0, 0.06 eV at −1 and 0.05 eV at −2.", "The following capture's numbers are only for information, and aren't settled, since one of its two states isn't counted as stable. At a charge of −2 the defect can capture a hole from the valence-band top, which frees 0.73 eV. The atoms then move, by 18.3 amu^½ Å in mass-weighted distance, and give 0.34 eV to phonons, so the emission peaks at 0.39 eV. Of that relaxation, 0.07 eV is the correction for the cell's size, mostly for the ions' polarisation beyond it. The motion and its forces are only those within the cell. By the forces that set off that motion, the phonons' mean energy is 13 meV, and so the Huang–Rhys factor is 25. That makes the band 0.16 eV wide at half its height in the cold, and 0.32 eV at 300 K. The two states' parabolas cross 0.11 eV up, which is the classical barrier to capture without light. Any error in HSE06's gap passes into these energies. This capture is at the level (−1/−2), 0.73 eV above the valence-band top and 0.71 eV below the conduction-band bottom. That isn't among the levels above, since the state at a charge of −1 misses being stable by 0.31 eV where it comes nearest. In that state, with one unpaired electron and 54% of the atoms' spin on one Ru, it has 4 Se at 2.43 to 2.69 Å and 3 Sb at 2.56 to 2.73 Å.", "Where Ru has a partly filled d or f shell, its levels are less sure, since its starting structures and spins come from semilocal functionals, and a hybrid too can misplace such a shell.", "These further numbers aren't settled. A state at a charge of +4 isn't counted, since a carrier is held only weakly or loosely, and a distortion that wasn't calculated might trap it. If it is counted, then by HSE06's own states, at +4, +3, +2, +1, 0, −1 and −2, (+4/+3) lies 0.16 eV above the valence-band top. The energy of so spread a hole depends on the cell. At its one k-point, the perfect crystal's highest filled level lies 0.12 eV below the valence-band top, and the hole gains up to 0.08 eV by exchange with itself."], "on DD-RSH-CAM": ["Our DFT code then relaxed the perfect cell and eight of the defect's structures in DD-RSH-CAM, on the same lattice but without dispersion forces. The perfect cell's atoms moved by up to 0.03 Å, which gained 0.07 eV, and the defect's structures were given the same moves beforehand. The valence-band top and the gap of 1.37 eV are DD-RSH-CAM's by our DFT code for the crystal's own cell, whose atoms were relaxed likewise, but on a k-mesh and with its symmetry kept. That widened the gap by 0.02 eV. DD-RSH-CAM's share of exact exchange falls from 100% at short range to 7% at long range, which is the inverse of the crystal's electronic permittivity, and is half way between at 0.4 Å.", "At each structure's end our DFT code searched for a lower electronic state, with the net spin free. The atoms were held in that search, so it can miss a state that is lower only once they have moved. For the states that count it found none more than 0.03 eV lower.", "With r²SCAN+rVV10, VASP also relaxed the states that are stable or nearly so in a larger supercell, of 120 atoms whose images lie 16.7 Å apart, and corrected them likewise. That changed their energies by +0.24 eV at +3, +0.12 eV at +2, −0.04 eV at +1, −0.02 eV at 0, +0.05 eV at −1 and +0.08 eV at −2. In that cell they and the perfect crystal were last relaxed with four k-points in place of one, which by itself changed their energies by up to 0.01 eV, except that a state with a trapped or a widely spread carrier kept one, and takes that change from a state without it. DD-RSH-CAM wasn't run in that cell, and its energies at those charges are given the same changes. A still larger cell might move a level by up to as much again, either way. Any other charge takes the change of the nearest one that was repeated.", "As the Fermi level rises through the gap, the defect's charge goes from +3 to +2, then −2. (+3/+2) lies 0.28 eV above the valence-band top and 1.09 eV below the conduction-band bottom. (+2/−2) lies 1.04 eV above the valence-band top and 0.33 eV below the conduction-band bottom. It takes more than one electron at once (negative U), and there the charge +1 lies 0.32 eV higher by a hydrogen-like estimate, 0 lies 0.36 eV higher and −1 lies 0.32 eV higher.", "Counting from the valence-band top, the study from r²SCAN+rVV10's energies, in HSE06's gap of 1.4 eV, has (+3/+2) at 0.36 eV; (+2/−2) at 0.98 eV. That puts (+3/+2) 1.05 eV and (+2/−2) 0.43 eV below HSE06's conduction-band bottom.", "At a charge of +2, it has 1 Sb at 2.49 Å and 5 Se at 2.54 to 2.62 Å, and one Sb atom has moved 0.7 Å away from it. At a charge of +3, with one unpaired electron and 78% of the atoms' spin on one Ru, it has 1 Sb at 2.52 Å and 5 Se at 2.52 to 2.59 Å, and one Sb atom has moved 0.8 Å away from it. At a charge of −2, it has 4 Se at 2.52 to 2.75 Å and 3 Sb at 2.61 to 2.70 Å, and one Se atom has moved 1.1 Å away from it.", "At a charge of 0 it can rearrange, but the best such structure that was found misses being stable by 0.36 eV where it comes nearest: it has 1 Sb at 2.42 Å and 4 Se at 2.45 to 2.59 Å, and one Sb atom has moved 1.1 Å away from it.", "In DD-RSH-CAM some of the charge is in a band at a charge of +1, so that state is left out.", "The defect's own relaxation in DD-RSH-CAM gained 0.04 eV at +3, 0.02 eV at +2, 0.07 eV at 0, 0.06 eV at −1 and 0.04 eV at −2.", "The following capture's numbers are only for information, and aren't settled, since one of its two states isn't counted as stable. At a charge of −2 the defect can capture a hole from the valence-band top, which frees 0.72 eV. The atoms then move, by 18.3 amu^½ Å in mass-weighted distance, and give 0.37 eV to phonons, so the emission peaks at 0.36 eV. Of that relaxation, 0.07 eV is the correction for the cell's size, mostly for the ions' polarisation beyond it. The motion and its forces are only those within the cell. By the forces that set off that motion, the phonons' mean energy is 13 meV, and so the Huang–Rhys factor is 29. That makes the band 0.16 eV wide at half its height in the cold, and 0.33 eV at 300 K. The two states' parabolas cross 0.09 eV up, which is the classical barrier to capture without light. Any error in DD-RSH-CAM's gap passes into these energies. This capture is at the level (−1/−2), 0.72 eV above the valence-band top and 0.65 eV below the conduction-band bottom. That isn't among the levels above, since the state at a charge of −1 misses being stable by 0.32 eV where it comes nearest. In that state, with one unpaired electron and 62% of the atoms' spin on one Ru, it has 4 Se at 2.44 to 2.72 Å and 3 Sb at 2.57 to 2.78 Å.", "Where Ru has a partly filled d or f shell, its levels are less sure, since its starting structures and spins come from semilocal functionals, and a hybrid too can misplace such a shell. That near the valence-band top, and at so high a charge, (+3/+2) may not lie in the gap at all, given the error of the correction for the cell's size.", "These further numbers aren't settled. A state at a charge of +4 isn't counted, since a carrier is held only weakly or loosely, and a distortion that wasn't calculated might trap it. If it is counted, then by DD-RSH-CAM's own states, at +4, +3, +2, +1, 0, −1 and −2, (+4/+3) lies 0.19 eV above the valence-band top. The energy of so spread a hole depends on the cell. At its one k-point, the perfect crystal's highest filled level lies 0.12 eV below the valence-band top, and the hole gains up to 0.11 eV by exchange with itself."]}, "run_times": ["HSE06 single point, with a search for lower states, in our DFT code, 2 runs (60 to 61 atoms): 369 to 619 s each on 8 vCPUs (AMD EPYC, Intel Xeon).", "HSE06 relaxation, with a search for lower states, in our DFT code, 10 runs (60 to 61 atoms): 395 to 3,599 s each on 8 vCPUs (AMD EPYC, Intel Xeon).", "HSE06 band edges of the host in our DFT code, 2 runs (20 atoms): 41 to 64 s each on 16 vCPUs (AMD EPYC, Intel Xeon).", "HSE06 relaxation of the host's own cell in our DFT code (20 atoms): 90 s on 8 vCPUs (AMD EPYC).", "DD-RSH-CAM single point, with a search for lower states, in our DFT code, 2 runs (60 to 61 atoms): 1,094 to 1,598 s each on 8 vCPUs (AMD EPYC, Intel Xeon).", "DD-RSH-CAM relaxation, with a search for lower states, in our DFT code, 10 runs (60 to 61 atoms): 618 to 7,181 s each on 8 vCPUs (AMD EPYC, Intel Xeon).", "DD-RSH-CAM band edges of the host in our DFT code, 2 runs (20 atoms): 62 to 90 s each on 16 vCPUs (AMD EPYC, Intel Xeon).", "DD-RSH-CAM relaxation of the host's own cell in our DFT code (20 atoms): 147 s on 8 vCPUs (AMD EPYC).", "HSE06 single point of a reference in our DFT code (2 atoms): 35 s on 8 vCPUs (AMD EPYC).", "r²SCAN+rVV10 single point, with a search for lower states, in our DFT code, 4 runs (60 to 61 atoms): 104 to 269 s each on 8 vCPUs (Intel Xeon).", "r²SCAN+rVV10 single point of a reference in our DFT code (2 atoms): 4 s on 8 vCPUs (AMD EPYC).", "G₀W₀ of the host in our DFT code (20 atoms): 87 s on 16 vCPUs (Intel Xeon).", "G₀W₀ of a doped supercell in our DFT code (61 atoms): 104 s on 16 vCPUs (AMD EPYC)."]}